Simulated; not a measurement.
{"formula": "Li2BrCl", "space_group": "P-4m2", "property": "effective masses", "method": {"name": "r²SCAN without spin–orbit coupling or phonons, as the bare bands' conductivity masses, averaged over each edge's carriers at 300 K", "program": "The DFT code and BoltzTraP2 26.3.1", "known_error": "In our tests against HSE06 with spin–orbit coupling, r²SCAN's mean masses were 8% off for the electrons of 12 semiconductors and 13% off for the holes of nine, which were mostly too light."}, "notes": ["A carrier's mass is the harmonic mean over directions.", "The distance to the next band is the least at one k-point, among the states within 0.1 eV of the edge.", "Spin–orbit coupling splits a degenerate valence top, and can make the holes' density-of-states mass lighter.", "The remaining notes are on the crystal's structure and ground state.", "The gap of a halide in r²SCAN is typically 25 to 35% too narrow, by our tests."], "values": {"electron_mass_mₑ": 0.49, "electron_masses_by_direction_mₑ": {"in the ab plane": 0.51, "along c": 0.46}, "electron_density_of_states_mass_mₑ": 0.49, "effective_density_of_conduction_states_at_300_K_per_cm3": 8.5e+18, "conduction_bottom_at": "Γ", "distance_to_the_next_conduction_band_eV": 0.64, "hole_mass_mₑ": 1.9, "hole_masses_by_direction_mₑ": {"in the ab plane": 1.4, "along c": 9.8}, "hole_density_of_states_mass_mₑ": 12, "effective_density_of_valence_states_at_300_K_per_cm3": 1.1e+21, "valence_top_at": "Γ", "distance_to_the_next_valence_band_eV": 0.0}, "structure": {"cell": {"a": 4.012, "c": 5.626}, "sites": [["Li", "2g", 0, 0.5, 0.269], ["Br", "1a", 0, 0, 0], ["Cl", "1c", 0.5, 0.5, 0.5]], "relaxed_in": "r²SCAN", "starting_structure": "a calculated one from the Open Quantum Materials Database"}, "ground_state": {"method": "r²SCAN", "program": "dft", "energy_above_hull_meV_per_atom": 10, "magnetic_order": "none"}, "notes_on_the_results": {"notes": ["Two bands meet at the valence top, to within 5 meV."]}, "run_times": {"this_property": ["r²SCAN single point with band energies, 7 runs (4 atoms, 96 k-points): from 5 s (bands at 1 k-point) to 14 s (bands at 320 k-points) on 4 vCPUs (Intel Xeon), summing to 68 s.", "BoltzTraP2, band interpolation and Boltzmann transport (4 atoms, 4 bands, 613 irreducible k-points): 29 s on 4 vCPUs (AMD EPYC).", "Together these used 6.5 vCPU-minutes."]}}